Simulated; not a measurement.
{"series": "Competing phases: rutile TiO₂ with n times 1 C for Ti, with its cations in a quasi-random order, stress-free", "what_changes": "the share", "about": "These values are gathered from the members' own records, and the series may have further members that aren't given here. A pair of members is compared in the methods that have both. The methods disagree on it if two put it in opposite orders, each by more than any stated margin, and it's otherwise too close to tell if one is within that margin. Signs are counted likewise. A percentage is null where the mean size is within the margin. Agreement between methods doesn't show that they're right.", "quantities": [{"quantity": "the anatase phase's energy over the rutile one's, in meV per formula unit", "methods_and_checks": [{"for": ["n = 0"], "about": "DFT in VASP at 0 K, in small ordered cells, from structures that the learned potential PET-MAD proposed. Each functional has its own relaxations, but for HSE06, which is on the r²SCAN+rVV10 structures. Of the checks against measurements that bear on such cells, r²SCAN+rVV10 passed none and missed 1, as the members' records say. Every method here puts undoped anatase, brookite and α-PbO₂-type TiO₂ below rutile, though all three are measured to lie above it."}, {"for": ["n = 1 in 16 formula units, Ti₁₅CO₃₂", "n = 1 in 8 formula units, Ti₇CO₁₆"], "about": "DFT in VASP at 0 K, in small ordered cells, from structures that the learned potential PET-MAD proposed. Each functional has its own relaxations, but for HSE06, which is on the r²SCAN+rVV10 structures. Of the checks against measurements that bear on such cells, r²SCAN+rVV10 passed none and missed 1, as the members' records say. A doped cell is one arrangement in one shape of cell, either of which can decide the sign of a change. Every method here puts undoped anatase, brookite and α-PbO₂-type TiO₂ below rutile, though all three are measured to lie above it."}], "members": [{"member": "n = 0", "r²SCAN+rVV10": -4.3, "PBEsol": -62.8, "LDA": -34.6, "HSE06": -91.3}, {"member": "n = 1 in 16 formula units, Ti₁₅CO₃₂", "r²SCAN+rVV10": 21.6, "PBEsol": -33.1, "LDA": -4.3, "HSE06": -58.9}, {"member": "n = 1 in 8 formula units, Ti₇CO₁₆", "r²SCAN+rVV10": 66.8, "PBEsol": 13.9, "LDA": 43.2, "HSE06": 0.7}], "agreement": {"margin": 1.5, "all methods": {"on_each_member's_sign": {"agree": 1, "disagree": 1, "too_close_to_tell": 1}, "on_each_pair's_order": {"agree": 3, "disagree": 0}}, "PBEsol against r²SCAN+rVV10": {"on_each_member's_sign": {"agree": 2, "disagree": 1}, "on_each_pair's_order": {"agree": 3, "disagree": 0}, "mean_difference": -55.4, "mean_absolute_difference_as_percent_of_the_mean_size": 179.2, "mean_absolute_difference_in_changes_between_members_as_percent_of_their_mean_size": 7.9}, "LDA against r²SCAN+rVV10": {"on_each_member's_sign": {"agree": 2, "disagree": 1}, "on_each_pair's_order": {"agree": 3, "disagree": 0}, "mean_difference": -26.6, "mean_absolute_difference_as_percent_of_the_mean_size": 86.1, "mean_absolute_difference_in_changes_between_members_as_percent_of_their_mean_size": 9.4}, "HSE06 against r²SCAN+rVV10": {"on_each_member's_sign": {"agree": 1, "disagree": 1, "too_close_to_tell": 1}, "on_each_pair's_order": {"agree": 3, "disagree": 0}, "mean_difference": -77.9, "mean_absolute_difference_as_percent_of_the_mean_size": 252.0, "mean_absolute_difference_in_changes_between_members_as_percent_of_their_mean_size": 29.4}}}, {"quantity": "the α-PbO₂-type phase's energy over the rutile one's, in meV per formula unit", "methods_and_checks": [{"for": ["n = 0"], "about": "DFT in VASP at 0 K, in small ordered cells, from structures that the learned potential PET-MAD proposed. Each functional has its own relaxations, but for HSE06, which is on the r²SCAN+rVV10 structures. Of the checks against measurements that bear on such cells, r²SCAN+rVV10 passed none and missed 1, as the members' records say. Every method here puts undoped anatase, brookite and α-PbO₂-type TiO₂ below rutile, though all three are measured to lie above it."}, {"for": ["n = 1 in 16 formula units, Ti₁₅CO₃₂", "n = 1 in 8 formula units, Ti₇CO₁₆"], "about": "DFT in VASP at 0 K, in small ordered cells, from structures that the learned potential PET-MAD proposed. Each functional has its own relaxations, but for HSE06, which is on the r²SCAN+rVV10 structures. Of the checks against measurements that bear on such cells, r²SCAN+rVV10 passed none and missed 1, as the members' records say. A doped cell is one arrangement in one shape of cell, either of which can decide the sign of a change. Every method here puts undoped anatase, brookite and α-PbO₂-type TiO₂ below rutile, though all three are measured to lie above it."}], "members": [{"member": "n = 0", "r²SCAN+rVV10": -26.6, "PBEsol": -22.4, "LDA": -28.5, "HSE06": -6.2}, {"member": "n = 1 in 16 formula units, Ti₁₅CO₃₂", "r²SCAN+rVV10": -9.1, "PBEsol": -5.3, "LDA": -13.2, "HSE06": 9.1}, {"member": "n = 1 in 8 formula units, Ti₇CO₁₆", "r²SCAN+rVV10": 24.3, "PBEsol": 25.8, "LDA": 18.3, "HSE06": 43.9}], "agreement": {"margin": 1.5, "all methods": {"on_each_member's_sign": {"agree": 2, "disagree": 1}, "on_each_pair's_order": {"agree": 3, "disagree": 0}}, "PBEsol against r²SCAN+rVV10": {"on_each_member's_sign": {"agree": 3, "disagree": 0}, "on_each_pair's_order": {"agree": 3, "disagree": 0}, "mean_difference": 3.17, "mean_absolute_difference_as_percent_of_the_mean_size": 15.8, "mean_absolute_difference_in_changes_between_members_as_percent_of_their_mean_size": 5.3}, "LDA against r²SCAN+rVV10": {"on_each_member's_sign": {"agree": 3, "disagree": 0}, "on_each_pair's_order": {"agree": 3, "disagree": 0}, "mean_difference": -4.0, "mean_absolute_difference_as_percent_of_the_mean_size": 20.0, "mean_absolute_difference_in_changes_between_members_as_percent_of_their_mean_size": 8.1}, "HSE06 against r²SCAN+rVV10": {"on_each_member's_sign": {"agree": 2, "disagree": 1}, "on_each_pair's_order": {"agree": 3, "disagree": 0}, "mean_difference": 19.4, "mean_absolute_difference_as_percent_of_the_mean_size": 97.0, "mean_absolute_difference_in_changes_between_members_as_percent_of_their_mean_size": 4.3}}}]}